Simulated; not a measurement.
{"formula": "BaMg(CO3)2", "space_group": "R-3c", "property": "electronic permittivity and Born charges", "method": {"name": "HSE06 perturbation theory, with the ions held, on the structure from r²SCAN", "program": "dft", "known_error": "In our tests of HSE06 on 19 crystals without moments, the electronic permittivity was typically 2% from the measured one, and at worst 35% too low."}, "notes": ["The indices and the reflectance, at normal incidence, hold well below the gap and above the vibrations, and the polarisability is by Clausius and Mossotti's relation. A single permittivity is a mean over directions, and the single index and the reflectance follow from the mean electronic permittivity. The principal indices are listed lowest first, and the birefringence is their spread.", "Tensors have x along a and y in the plane of a and b, and a Born tensor is that of the atom at its site's listed position, with a row for each direction of the field.", "The structure's stability wasn't tested in HSE06.", "The remaining notes are on the crystal's structure and ground state.", "The gap in r²SCAN is typically 20 to 30% too narrow, by our tests."], "values": {"electronic_permittivity": 2.63, "refractive_index": 1.62, "principal_refractive_indices": [1.51, 1.676, 1.676], "birefringence": 0.166, "reflectance_below_the_gap": 0.056, "electronic_polarisability_Å3_per_formula_unit": 10.3, "electronic_permittivity_tensor": [[2.81, 0, 0], [0, 2.81, 0], [0, 0, 2.28]], "born_charges_e": [{"site": "Ba", "mean": 2.64, "tensor": [[2.71, 0, 0], [0, 2.71, 0], [0, 0, 2.5]]}, {"site": "Mg", "mean": 2.39, "tensor": [[2.48, -0.12, 0], [0.12, 2.48, 0], [0, 0, 2.21]]}, {"site": "C", "mean": 2.18, "tensor": [[3.09, 0.05, 0], [-0.05, 3.09, 0], [0, 0, 0.36]]}, {"site": "O", "mean": -1.56, "tensor": [[-1.98, -0.56, 0.05], [-0.61, -1.81, -0.1], [0.12, -0.03, -0.9]]}]}, "measured": ["Measured: refractive index 1.519 (at 589 nm, along c, 298 K, immersion).", "Measured: refractive index 1.694 (at 589 nm, in the basal plane, 298 K, immersion)."], "structure": {"cell": {"a": 5.025, "c": 33.491}, "sites": [["Ba", "6a", 0, 0, 0.25], ["Mg", "6b", 0, 0, 0], ["C", "12c", 0, 0, 0.1306], ["O", "36f", 0.0418, 0.482, 0.2962]], "relaxed_in": "r²SCAN", "starting_structure": "a calculated one from the Materials Project"}, "ground_state": {"method": "r²SCAN", "program": "dft", "energy_above_hull_meV_per_atom": 1, "magnetic_order": "none"}, "run_times": {"this_property": ["HSE06 single point (20 atoms, 16 k-points): 10 s on 16 vCPUs (Intel Xeon).", "HSE06 DFPT permittivity and Born charges with their ground state (20 atoms, 16 k-points, further k-points of its own for the field's response): 43 s on 16 vCPUs (Intel Xeon).", "Together these used 14 vCPU-minutes."]}}